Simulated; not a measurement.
{"formula": "Zr2NbMn9", "space_group": "R-3m", "property": "magnetocrystalline anisotropy and orbital moments", "method": {"name": "r²SCAN with spin–orbit coupling, in the projected form, by second variation, summed by tetrahedra, without the spins' canting", "program": "dft", "known_error": "On 20 ferromagnetic metals in our tests, given their measured structures and orders, it had the measured easy direction for 16 and the anisotropy constant within a factor of two for 10, but another order can reverse its sign. r²SCAN has no unique form for spins that can tilt. On 60 random magnets with small cells, in the DFT code but with smearing, older PAW data and coarser k-meshes, the spin–orbit part in its multicollinear form, which we trust less, differed from the projected form's by a median of 21%, and had the other sign for 6."}, "notes": ["The anisotropy is for 0 K, and includes the dipolar energy. We haven't tested the orbital moments against measurements.", "The remaining notes are on the crystal's structure and ground state.", "r²SCAN can give a metal moments that are too large, or that the real one lacks, and can choose the wrong order.", "r²SCAN's large moments on Mn made several metals' volumes over 5% too large in our tests."], "caution": "The crystal's structure or ground state is in some doubt; see the notes after the results.", "structure": {"cell": {"a": 5.153, "c": 24.403}, "sites": [["Zr", "6c", 0, 0, 0.1383], ["Nb", "3a", 0, 0, 0], ["Mn", "3b", 0, 0, 0.5], ["Mn", "6c", 0, 0, 0.3361], ["Mn", "18h", 0.1622, 0.8378, 0.2497]], "relaxed_in": "r²SCAN", "starting_structure": "a calculated one from the Alexandria database"}, "values": {"anisotropy_constant_MJ_per_m3": 0.39, "anisotropy_energy_meV_per_magnetic_atom": 0.051, "easy_axis": "a", "hard_axis": "[0.29 0.57 1]", "direction_is_clear_of_the_k_point_error": true, "orbital_moments_μB": {"spins along a": {"Zr": -0.008, "Mn1": 0.006, "Mn2": 0.004, "Mn3": 0.004}, "spins along [0.50 1 −0.02]": {"Zr": -0.009, "Mn1": 0.004, "Mn2": 0.007, "Mn3": 0.004}}}, "ground_state": {"method": "r²SCAN", "program": "dft", "energy_above_hull_meV_per_atom": 112, "magnetic_order": "antiferromagnetic"}, "notes_on_the_results": {"notes": ["In the calculated order, spins are opposed in all of the Mn2–Mn3 pairs at 2.50 Å and in 2/3 of the Mn3–Mn3 pairs at 2.51 Å. An element's sites are numbered as they come in the structure. The real crystal's pattern can be another.", "Spin–orbit coupling is added to the collinear state by second variation. In r²SCAN the spin moments within atomic spheres are Zr ±0.25; Mn1 ±3.15; Mn2 ±3.34; Mn3 ±3.26 and ±3.10 μB.", "The easiest direction is a. Spins along [0.50 1 −0.02] cost 0.051 meV per magnetic atom more, and along [0.29 0.57 1], the hardest, 0.170. The barrier between the first two is K = 0.390 MJ/m³, to within about 0.021 from the k-points and how they are summed. The order has less symmetry than the crystal, and this is for the domain whose spins are reversed by the shortest step along [110] and kept by that along a.", "In meV per magnetic atom, the energy along [0.50 1 −0.02] less that along a is made of +0.0124 from spin–orbit coupling in second variation with smearing, +0.0054 from removing the smearing and +0.0327 from the dipolar fields between the atoms (without a sample's shape). Half the change in each element's spin–orbit energy is Zr +0.0075, Nb −0.0167, Mn +0.0215. That splits what two elements cause together equally between them, and would add up to the first part if second order were exact.", "Orbital moments are means over a site's atoms, projected on orthogonalised (Löwdin) atomic orbitals, in second variation, and positive where parallel to the atom's spin.", "The dipolar part is summed over the spin density of the run without spin–orbit coupling. It leaves out each atom's field on itself, taking an atom to be all the points that lie nearest to it. With touching spheres as the atoms, it would be +0.0311 meV per magnetic atom, in place of +0.0327.", "In its projected form, r²SCAN sees the spin density only along the direction that is being tested, so a tilt of the spins away from that direction has no exchange field. Symmetry lets the spins cant when they lie along some of these directions. The projected form leaves out the energy of that canting, which can exceed the whole anisotropy, and reverse its sign.", "The finest k-mesh has 1,080 points. The directions' energies are summed on it by tetrahedra, which have no smearing but converge more slowly with the k-mesh. The density, the spin and orbital moments and the elements' shares have a Gaussian smearing of 0.1 eV. The PAW data and the cutoff, of 528 eV, are the defaults of the DFT code.", "The remaining notes are on the crystal's structure and ground state.", "In its magnetic order, a distortion strains the crystal by up to 1.9% and shifts atoms by up to 0.09 Å, which is averaged out in the structure that is given."]}, "run_times": {"this_property": ["r²SCAN single point (24 atoms, 135 k-points, spin-polarised): 78 s on 16 vCPUs (Intel Xeon).", "NumPy and SciPy, dipolar sum over the spin density: 15 s on 16 vCPUs (Intel Xeon).", "r²SCAN single point with force-theorem magnetic anisotropy, continued from the converged state (24 atoms, 135 k-points, 1,080-point k-mesh for the non-self-consistent bands, spin-polarised): 20 min on 16 vCPUs (Intel Xeon).", "Together these used 5.7 vCPU-hours."]}}